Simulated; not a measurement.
{"step": "Co(acac)3* → Co(acac)2* + acac*", "abbreviations": {"acac": "acetylacetonate, C5H7O2"}, "face": "CoSi(100)", "about": "Part of a network of reactions for the thermal atomic layer deposition of CoSi on itself. The slab was cut from the crystal at rev-vdW-DF2's lattice (a = 4.419 Å), and is 7.5 Å thick, with its lowest 50% of atoms held and Co and Si outermost. In rev-vdW-DF2 it had the lowest surface energy, by only 1 to 3%, of 29 endings of 6 low-index faces that aren't polar, each in its smallest cell, at chemical potentials midway between those of the film's equilibria with its two neighbouring solids. In rev-vdW-DF2's tests of this slab with Cl, CO and an adatom, a finer k-mesh than the energies' moved an energy of adsorption by up to 0.008 eV (0.5%), a wider cell (where the site was the same) by 0.005 eV (0.3%), and more held layers by 0.01 eV (0.7%), where the percentages are of those energies' mean size. The clean slab has no moment in rev-vdW-DF2, but r²SCAN+rVV10 has a magnetic state that is 20 meV an atom lower, which isn't used.", "method": "Plane-wave PAW DFT in our DFT code. rev-vdW-DF2 made the structures and vibrations, from starts that learned potentials proposed, and r²SCAN+rVV10, optB88-vdW and RPBE are single points on those structures. optB88-vdW is close kin to rev-vdW-DF2, so their agreement shows little, and RPBE has no dispersion, so it binds large fragments too weakly. A star marks what is adsorbed. Each fragment is alone in its cell on a clean face, where a film that grows is crowded and rough. Energies are electronic, with no zero-point energy unless they say so. The slab is Co64Si64, with its lowest 64 atoms held, in a cell of 1.56 nm² by 30 Å, with a dipole correction. Its k-mesh is 2×2 shifted for structures and 2×2 shifted for energies, which are extrapolated from a Gaussian smearing of 0.2 eV. Each energy had a search for lower electronic states. rev-vdW-DF2's also tested for a magnet, and the other methods have spin only where it found one. Wavenumbers are with the slab held still, so by the reduced mass the stretch of a bond to one of its atoms is too low, by up to about half where that atom is much the lighter. Reactants and products are each at their lowest found, and apart, from runs that aren't among those timed here. For a metal complex that any cycle doses, a whole silane, H2, O2, O3 and N2O, that is only among the forms in which it lands from the gas. Free molecules and solids were relaxed in rev-vdW-DF2 too, in cells and meshes of their own, and each method has one cutoff for them and the slab. Atoms count as bonded within 1.22 times the sum of their covalent radii plus 0.1 Å, and hollows of different stacking aren't told apart.", "search": "The learned potential PET-MAD began 64 scans, and refined the lowest. Another learned potential climbed from 32 copies of the lowest tops. DFT tried 3 of the lowest paths, and a lower one may exist. Moves between sites and conformers are taken to be faster than the step. One calculator jumped between all these structures, which is the likely cause of any warning on its trajectory's energy.", "known_errors": ["Against 15 barriers of small molecules on Ru, Rh, Ir and NiAl, derived from measurements (three are those of functionals that match molecular beams, one of them RPBE), the mean absolute error was 0.41 eV (46% of the mean size) in rev-vdW-DF2, 0.50 (55%) in r²SCAN+rVV10, 0.35 (39%) in optB88-vdW and 0.16 (18%) in RPBE. On average rev-vdW-DF2 put the 7 from the gas 0.56 eV (77%) too low, the 5 splittings on the surface 0.29 eV (31%) too low and the 3 recombinations 0.28 eV (22%) too high. In rev-vdW-DF2, 29 differences between them of over 0.2 eV (0.87 on average) were 58% off, and 86% had the right sign. So rev-vdW-DF2 missed our pass mark (0.2 eV and 25%, with differences under 50% off and 85% right in sign). RPBE met it. Trends between faces are barely tested. No measured case had a halogen, a precursor or a large ligand, or was on Mo or a silicide.", "In all 26 whole reactions that were checked against tabulated enthalpies (of metal halides, carbonyls and RuO₄), all four methods put the way from the gaseous precursor to the film too far uphill, by a mean 1.6 to 1.9 eV a molecule (47% to 57% of the mean size). Their spread doesn't show this error, and how it's shared among the steps is unknown.", "A random 162 steps were searched again on PET-MAD alone, about three times as hard and from another seed. In rev-vdW-DF2 its top was over 0.1 eV lower (about 14% of a typical barrier) in 24, and that much higher in 11. Only 10 of the lower ones were converged saddles that lead to the products, and those were at most 0.5 eV lower.", "As a test of the program alone, VASP made r²SCAN+rVV10 single points on the same structures for 1099 steps of smaller fragments without spin. Its barriers differed from our DFT code's by a mean 0.004 eV (0.6% of their mean size), and by at most 0.03."], "outcome": "On the lowest proposed path DFT found no saddle, and its products relaxed straight back to the reactants. The path may rise further, so the barrier is a lower bound for it. The top is no stationary point: DFT relaxed it with its reacting coordinates held where PET-MAD's path was highest, and with springs on any other bond within the adsorbate that was about to part.", "top_above_the_reactants_eV": {"rev-vdW-DF2": 0.87, "optB88-vdW": 0.84, "RPBE": 0.48}, "top_above_the_free_molecule_eV": {"rev-vdW-DF2": -1.29, "optB88-vdW": -1.48, "RPBE": 1.28, "signs": "differ, but only by RPBE's"}, "reaction_energy_eV": {"rev-vdW-DF2": -1.73, "r²SCAN+rVV10": -1.53, "optB88-vdW": -1.61, "RPBE": -1.17, "range": "0.56 eV, 37% of their mean size (0.20 eV without RPBE)", "signs": "agree"}, "rates": {"about": "By transition-state theory, at kT/h over the highest in free energy of the top and the two sides, with no tunnelling, diffusion or count of equivalent paths. Where two fragments meet, a constant is per site, and is to be multiplied by both coverages. The adsorbate's atoms vibrate harmonically on a rigid slab, with imaginary modes and those under 50 cm⁻¹ raised to that, which understates the entropy of what is loosely bound.", "°C": [200, 300, 400], "forward": {"rev-vdW-DF2_zero_point_change_to_the_top_eV": -0.06, "rev-vdW-DF2_prefactor_over_the_top_at_300_°C_per_s": "2.5e+13", "log10_rate_constant_per_s": {"rev-vdW-DF2": [4.6, 6.2, 7.3], "r²SCAN+rVV10": [1.0, 3.2, 4.8], "optB88-vdW": [5.0, 6.6, 7.6], "RPBE": [8.8, 9.7, 10.3], "range": [7.8, 6.5, 5.5], "range_without_RPBE": [4.0, 3.4, 2.8]}}, "backward": {"rev-vdW-DF2_zero_point_change_to_the_top_eV": -0.02, "rev-vdW-DF2_prefactor_over_the_top_at_300_°C_per_s": "2.4e+13", "log10_rate_constant_per_s": {"rev-vdW-DF2": [-14.2, -9.3, -5.9], "r²SCAN+rVV10": [-15.7, -10.6, -7.0], "optB88-vdW": [-12.5, -8.0, -4.7], "RPBE": [-4.1, -1.0, 1.2], "range": [11.6, 9.6, 8.2], "range_without_RPBE": [3.2, 2.6, 2.3]}}, "from_the_gas": {"about": "Of an ideal gas that is trapped at every collision, and then either leaves or takes this step, on 15 sites a nm².", "collisions_per_site_and_s_at_10_Pa": [4300.0, 3900.0, 3600.0], "log10_chance_per_collision": {"rev-vdW-DF2": [0.0, 0.0, 0.0], "r²SCAN+rVV10": [0.0, 0.0, 0.0], "optB88-vdW": [0.0, 0.0, 0.0], "RPBE": [-20.9, -18.6, -16.9], "range": [20.9, 18.6, 16.9], "range_without_RPBE": [0.0, 0.0, 0.0]}}}, "in_rev-vdW-DF2": {"apart": {"Co(acac)3*": "C to 1 Co (×2); O to 1 Si; O to 1 Co", "Co(acac)2*": "Co to 1 Co and 1 Si; O to 1 Co; C to 1 Co", "acac*": "O to 1 Si (×2); C to 1 Co (×2)"}, "along_the_path": {"before": {"eV_against_the_top_on_the_structures_mesh": -0.6, "parting_Co1–O15_Å": 2.11, "bonded": "O to 1 Co (×2); C to 1 Co (×2); O to 1 Si"}, "top": {"eV_against_the_top_on_the_structures_mesh": 0.0, "parting_Co1–O15_Å": 2.52, "bonded": "O to 1 Co (×2); C to 1 Co (×2); O to 1 Si"}}, "at_the_top": {"bonds_to_the_slab_Å": {"O7–Co(s)": [2.08], "O15–Co(s)": [1.92], "C22–Co(s)": [2.09], "C24–Co(s)": [2.06], "O29–Si(s)": [1.81]}, "own_bonds_Å": {"C2–C6": 1.5, "C6–O7": 1.27, "C6–C8": 1.43, "C8–C10": 1.4, "C10–C11": 1.5, "C10–O15": 1.3, "C16–C20": 1.49, "Co1–O21": 1.92, "C20–O21": 1.27, "C20–C22": 1.44, "C22–C24": 1.44, "C24–C25": 1.51, "Co1–O29": 1.94, "C24–O29": 1.44, "C30–C34": 1.5, "Co1–O35": 1.83, "C34–O35": 1.28, "C34–C36": 1.4, "C36–C38": 1.4, "C38–C39": 1.5, "Co1–O43": 1.85, "C38–O43": 1.29}, "bader_charge_e": -1.27, "bader_charges_e": {"Co1": 1.2, "C2": -0.01, "C6": 0.81, "O7": -1.13, "C8": -0.08, "C10": 0.72, "C11": 0.0, "O15": -1.14, "C16": -0.01, "C20": 0.79, "O21": -1.08, "C22": -0.14, "C24": 0.3, "C25": 0.02, "C30": 0.02, "C34": 0.73, "O35": -1.07, "C36": -0.05, "C38": 0.71, "C39": 0.02, "O43": -1.09}, "work_function_eV": {"clean": 4.79, "with_it": 3.51}, "d_band_centre_of_the_bonded_atoms_when_clean_eV": -1.05, "moment_of_the_cell_μB": 1.02, "largest_move_of_a_slab_atom_Å": 0.21, "wavenumbers_cm-1": "55i 35 40 57 63 70 80 86 89 92 99 100 115 119 124 132 137 146 151 161 171 175 185 213 215 231 245 253 258 272 276 302 318 326 353 359 381 410 415 423 456 461 498 514 524 527 569 600 609 639 640 648 665 677 769 783 789 795 888 896 918 932 940 964 988 993 998 1001 1002 1004 1007 1009 1013 1014 1017 1075 1172 1191 1194 1213 1241 1274 1311 1328 1332 1335 1347 1349 1353 1362 1373 1385 1402 1406 1408 1412 1417 1418 1423 1425 1428 1431 1442 1467 1471 1503 1516 1517 2657 2818 2920 2931 2948 2952 2969 2992 2992 2996 3005 3006 3020 3032 3037 3048 3049 3051 3059 3071 3113", "structure_Å": "Co1 0.00 0.00 3.48; C2 -0.13 -5.05 3.19; H3 -1.19 -5.29 3.00; H4 0.08 -5.08 4.27; H5 0.49 -5.82 2.70; C6 0.22 -3.72 2.59; O7 -0.58 -3.18 1.76; C8 1.50 -3.20 2.98; H9 2.05 -3.86 3.66; C10 2.17 -2.01 2.67; C11 3.55 -1.77 3.21; H12 3.56 -0.79 3.70; H13 4.25 -1.72 2.36; H14 3.88 -2.55 3.91; O15 1.70 -1.04 1.95; C16 0.41 4.04 2.93; H17 0.86 4.44 1.99; H18 1.19 4.05 3.71; H19 -0.42 4.71 3.19; C20 -0.08 2.65 2.69; O21 0.72 1.71 2.99; C22 -1.41 2.47 2.19; H23 -2.10 3.29 2.44; C24 -2.00 1.20 1.89; C25 -3.35 0.83 2.45; H26 -3.21 0.50 3.49; H27 -4.05 1.68 2.41; H28 -3.81 -0.02 1.90; O29 -1.10 0.07 1.89; C30 2.32 -0.41 6.88; H31 2.09 -0.47 7.95; H32 2.88 -1.31 6.59; H33 2.96 0.45 6.68; C34 1.07 -0.32 6.05; O35 1.27 -0.14 4.79; C36 -0.21 -0.45 6.62; H37 -0.28 -0.55 7.71; C38 -1.38 -0.48 5.87; C39 -2.72 -0.59 6.55; H40 -2.63 -0.74 7.63; H41 -3.31 -1.41 6.10; H42 -3.29 0.34 6.37; O43 -1.44 -0.40 4.58; Co(s) -1.50 -4.04 0.10; Co(s) 1.57 -1.04 0.03; Co(s) -1.64 2.21 0.13; Si(s) -0.58 0.02 0.16"}}, "notes": ["Co(acac)3* is taken as it lands from the gas, with no full bond from its Co to the slab. A form with one may be much lower, and may be the one in which it lands on another face.", "Whatever has over nine atoms other than H is in a wider cell than the rest. Each energy is taken against its own cell's clean slab.", "In RPBE the reactant lies above the free molecule at this structure, so that method's rates here mean little."], "doubts": ["Some of these results are doubtful; see the notes after them."], "notes_on_the_results": {"doubts": ["The top has a moment, but r²SCAN+rVV10 would make the whole slab a magnet. So that method ran without spin, and its energy includes rev-vdW-DF2's change with spin, of -0.31 eV."]}, "run_times": ["a search for a fragment's poses with the learned potential PET-MAD (171 atoms): 3,131 s on 16 vCPUs (AMD EPYC).", "a search for a step's saddles with the learned potential PET-MAD (171 atoms): 11,381 s on 16 vCPUs (AMD EPYC).", "rev-vdW-DF2 search for a saddle and its ends in our DFT code, with the learned potential PET-MAD choosing the steps (171 atoms): 15,256 s on 16 vCPUs (AMD EPYC).", "rev-vdW-DF2 relaxation of a slab in our DFT code (128 atoms): 64 s on 16 vCPUs (AMD EPYC).", "rev-vdW-DF2 single point on a slab in our DFT code, with a search for lower electronic states, 4 runs (128 to 171 atoms): 68 to 2,209 s each on 16 vCPUs (AMD EPYC, Intel Xeon).", "r²SCAN+rVV10 single point on a slab in our DFT code, with a search for lower electronic states, 2 runs (128 to 171 atoms): 351 to 471 s each on 16 vCPUs (AMD EPYC, Intel Xeon).", "optB88-vdW single point on a slab in our DFT code, with a search for lower electronic states, 2 runs (128 to 171 atoms): 91 to 4,358 s each on 16 vCPUs (AMD EPYC, Intel Xeon).", "RPBE single point on a slab in our DFT code, with a search for lower electronic states, 2 runs (128 to 171 atoms): 64 to 2,125 s each on 16 vCPUs (AMD EPYC, Intel Xeon).", "searches for saddles and their ends with a learned potential, and not DFT (171 atoms): 33 s on one shared H100.", "rev-vdW-DF2 force constants of an adsorbate by finite differences in our DFT code, 8 runs (171 atoms): 1,742 to 7,296 s each on 16 vCPUs (AMD EPYC, Intel Xeon)."]}